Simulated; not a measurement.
{"formula": "SrTa2O3(PO4)2", "space_group": "R-3m", "property": "Seebeck coefficient against doping and temperature", "of": {"carriers": "electrons"}, "method": {"name": "Boltzmann equation at a constant relaxation time, on HSE06's bands with spin–orbit coupling, as our own script fitted them to its levels and r²SCAN's", "program": "The DFT code and BoltzTraP2 26.3.1", "known_error": "In our only tests with gaps over 1 eV in r²SCAN, on three oxides and TiCoSb, whose gaps reach 2.2 eV, it fell short of all 14 measured coefficients, typically by a third. Our checks add no k-points between the lines that a note describes, so a value can occasionally be off by several times what they show, above all where many bands cross near an edge, as in a supercell."}, "notes": ["Each mass is that of one parabolic band with as many electrons and the same conductivity or Seebeck coefficient.", "While one sign of carrier conducts, the coefficient depends on how the relaxation time changes with energy, and not on its length. The second set of values has scattering in proportion to the density of states, which in doped crystals missed measurements by more, nearly always falling short, and sometimes had the wrong sign.", "Doping only moves the Fermi level in the static crystal's bands, which is crude at 10²¹ per cm³. Phonon drag and polarons are left out, and whether the crystal can be so doped or so heated isn't calculated.", "The remaining notes are on the crystal's structure and ground state.", "In a wide-gap oxide of Ti, V, Nb, Ta, Mo or W, the gap in r²SCAN is typically 0 to 15% below the measured edge of absorption, by our tests."], "caution": "Some of these results are doubtful; see the notes after them.", "structure": {"cell": {"a": 5.268, "c": 27.808}, "sites": [["Sr", "3a", 0, 0, 0], ["Ta", "6c", 0, 0, 0.1272], ["P", "6c", 0, 0, 0.3937], ["O", "6c", 0, 0, 0.3398], ["O", "9d", 0.5, 0, 0.5], ["O", "18h", 0.1594, 0.8406, 0.5866]], "relaxed_in": "r²SCAN", "starting_structure": "a calculated one, made by putting other elements into a structure from the Materials Project or the Crystallography Open Database and relaxing it with the learned potential PET-OMat"}, "values": {"net_doping_per_cm3": [1e+18, 1e+19, 1e+20, 1e+21], "seebeck_coefficient_microvolt_per_K": {"300 K": [-498, -303, -125, -76], "600 K": [-604, -407, -222, -135], "900 K": [-698, -500, -311, -173]}, "seebeck_coefficient_with_scattering_by_density_of_states_microvolt_per_K": {"300 K": [-440, -246, -85, 12], "600 K": [-532, -334, -147, -29], "900 K": [-597, -399, -208, -80]}, "seebeck_coefficient_by_axis_microvolt_per_K": {"a": {"300 K": [-501, -305, -127, -77], "600 K": [-606, -409, -224, -136], "900 K": [-700, -503, -313, -174]}, "c": {"300 K": [-447, -250, -65, null], "600 K": [-520, -322, -129, null], "900 K": [-575, -377, -182, null]}}, "conductivity_over_relaxation_time_1e18_per_ohm_m_s": {"300 K": [0.032, 0.32, 2.9, 16], "600 K": [0.025, 0.25, 2.3, 17], "900 K": [0.021, 0.21, 2.0, 18]}, "conductivity_over_relaxation_time_by_axis_1e18_per_ohm_m_s": {"a": {"300 K": [0.046, 0.45, 4.1, 24], "600 K": [0.037, 0.37, 3.4, 26], "900 K": [0.031, 0.31, 3.0, 26]}, "c": {"300 K": [0.005, 0.047, 0.28, null], "600 K": [0.0023, 0.023, 0.17, null], "900 K": [0.0012, 0.012, 0.099, null]}}, "fermi_level_above_the_conduction_band_bottom_eV": {"300 K": [-0.08, -0.02, 0.06, 0.25], "600 K": [-0.23, -0.11, 0.02, 0.22], "900 K": [-0.42, -0.24, -0.05, 0.18]}, "conductivity_mass_in_electron_masses": {"300 K": [0.88, 0.89, 0.99, 1.8], "600 K": [1.1, 1.1, 1.2, 1.6], "900 K": [1.3, 1.3, 1.4, 1.6]}, "seebeck_mass_in_electron_masses": {"300 K": [1.0, 1.0, 1.0, 2.6], "600 K": [1.2, 1.2, 1.2, 2.6], "900 K": [1.6, 1.6, 1.7, 2.5]}, "highest_power_factor_over_relaxation_time_1e10_W_per_m_K2_s": {"300 K": 9.3, "600 K": 31, "900 K": 53}, "doping_at_that_power_factor_per_cm3": {"300 K": 1e+21, "600 K": 1e+21, "900 K": 1e+21}, "seebeck_coefficient_at_that_power_factor_microvolt_per_K": {"300 K": -76, "600 K": -135, "900 K": -173}, "with_a_coefficient_of_at_least_100_microvolt_per_K": {"highest_power_factor_over_relaxation_time_1e10_W_per_m_K2_s": {"300 K": 4.7}, "doping_at_that_power_factor_per_cm3": {"300 K": 6e+19}, "seebeck_coefficient_at_that_power_factor_microvolt_per_K": {"300 K": -158}}, "gap_of_these_bands_eV": 4.15}, "ground_state": {"method": "r²SCAN", "program": "dft", "energy_above_hull_meV_per_atom": 32, "magnetic_order": "none"}, "notes_on_the_results": {"notes": ["The bands are r²SCAN's, corrected by a fit to HSE06's own levels at 35 k-points. Near the edges the fit misses a point that is left out of it by about 2 meV, on average.", "The bands have a gap of 4.15 eV, against a gap of 3.08 eV in r²SCAN with spin–orbit coupling.", "Within 0.3 eV of their bottom, the conduction bands have minima at Γ (one valley) and at Γ (one valley, 0.23 eV higher).", "The sums count the calculated bands' states within 1.2 eV of the band edges, with BoltzTraP2's limit on the Fermi function's argument (fd._FD_XMAX) set to 60. For the second set, our script finds the mean squared velocity at each energy in bins of 0.005 meV, on up to eight randomly shifted k-meshes.", "BoltzTraP2 interpolated the bands from 246 k-points that symmetry leaves distinct, and misses further points near the edges by about 2 meV. The crystal's lattice planes lie up to 9.3 Å apart, so each k-point near a band edge was put on a line of 16 across the zone, at right angles to those planes. As a check, the sums were repeated with lines of half as many, and with a Fourier series that is smoother from one line to the next, each time with other random shifts. That changes the given tables of Seebeck coefficients and conductivities by 1% or less, with a coefficient's size taken as at least 86 μV/K and at most 500. The values along an axis are null wherever it conducts under 2% as well as the best, since the fit's errors of a few meV can exceed the bands' own dispersion along it.", "The values without an axis are for grains of all orientations side by side. It can conduct under 5% as well along c as it does at best, so the coefficient there is of little use.", "The highest power factor is sought among the dopings of 10¹⁷ to 10²¹ per cm³ that give the coefficient the carriers' own sign, and leave the Fermi level within 0.5 eV of the gap. At 300, 600 and 900 K it is still rising at one of those limits. At 300 K its coefficient is under 100 μV/K in size, so the carriers' own conduction of heat would leave a poor thermoelectric."]}, "run_times": {"this_property": ["r²SCAN+SOC single point with band energies, 4 runs (16 atoms, 49 k-points): from 7 s (bands at 5 k-points) to 31 s (bands at 108 k-points) on 16 vCPUs (AMD EPYC), summing to 55 s.", "Gaussian-process model of a hybrid's correction to the bands, 3 runs: 1 to 2 s each on 4 vCPUs (Intel Xeon), summing to 4 s.", "HSE06+SOC single point with band energies, 2 runs (16 atoms, 25 k-points, light settings): 1.8 min (bands at 12 k-points) and 2.7 min (bands at 18 k-points) on 16 vCPUs.", "r²SCAN+SOC single point with band energies, 2 runs (16 atoms, 49 k-points, bands at 72 k-points): 42 to 46 s each on 16 vCPUs (Intel Xeon).", "BoltzTraP2, band interpolation and Boltzmann transport, 3 runs (16 atoms, 12 bands): from 18 s to 18 s (both of those: 246 irreducible k-points) on 4 vCPUs (Intel Xeon), summing to 54 s.", "BoltzTraP2, band interpolation and search for valleys (16 atoms, 12 bands, 108 irreducible k-points): 3 s on 4 vCPUs (Intel Xeon).", "Together these used 1.9 vCPU-hours."]}}